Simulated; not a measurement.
{"formula": "Ta3O6N", "space_group": "Cm", "property": "electric field gradients and quadrupole couplings", "method": {"name": "r²SCAN", "program": "dft", "known_error": "In our tests on 74 crystals, 83 quadrupole couplings of various elements lay typically 10% from the measured ones, and within 25% four times in five, though small ones can be far off."}, "notes": ["The gradients are for atoms at rest. Vzz is the tensor's principal value of largest size. A coupling is the size of eQVzz/h, for the isotope's tabulated quadrupole moment Q (Stone, IAEA, INDC(NDS)-0833, 2021). A site's number counts its element's sites in the structure's order.", "Spin–orbit coupling is left out, which can move the gradients at and beside Ta. In our tests it moved some heavy elements' by next to nothing, and Bi's in Bi₂Se₃ by over half.", "The remaining notes are on the crystal's structure and ground state.", "The gap in r²SCAN is typically 20 to 30% too narrow, by our tests."], "caution": "Some of these results are doubtful; see the notes after them.", "values": {"sites": {"Ta1": {"Vzz_1e21_V_per_m2": -9.91, "asymmetry": 1.0, "isotope": "181Ta", "quadrupole_coupling_size_MHz": 760, "highest_NQR_line_MHz": 145}, "Ta2": {"Vzz_1e21_V_per_m2": -11.1, "asymmetry": 0.76, "isotope": "181Ta", "quadrupole_coupling_size_MHz": 853, "highest_NQR_line_MHz": 171}, "Ta3": {"Vzz_1e21_V_per_m2": -21.2, "asymmetry": 0.22, "isotope": "181Ta", "quadrupole_coupling_size_MHz": 1624, "highest_NQR_line_MHz": 346}, "Ta4": {"Vzz_1e21_V_per_m2": 12.2, "asymmetry": 0.71, "isotope": "181Ta", "quadrupole_coupling_size_MHz": 933, "highest_NQR_line_MHz": 189}, "Ta5": {"Vzz_1e21_V_per_m2": -11.5, "asymmetry": 0.45, "isotope": "181Ta", "quadrupole_coupling_size_MHz": 878, "highest_NQR_line_MHz": 184}, "Ta6": {"Vzz_1e21_V_per_m2": -19.4, "asymmetry": 0.32, "isotope": "181Ta", "quadrupole_coupling_size_MHz": 1485, "highest_NQR_line_MHz": 315}, "Ta7": {"Vzz_1e21_V_per_m2": -10.1, "asymmetry": 0.49, "isotope": "181Ta", "quadrupole_coupling_size_MHz": 773, "highest_NQR_line_MHz": 161}, "Ta8": {"Vzz_1e21_V_per_m2": 14.9, "asymmetry": 0.24, "isotope": "181Ta", "quadrupole_coupling_size_MHz": 1142, "highest_NQR_line_MHz": 243}, "Ta9": {"Vzz_1e21_V_per_m2": -31.8, "asymmetry": 0.39, "isotope": "181Ta", "quadrupole_coupling_size_MHz": 2441, "highest_NQR_line_MHz": 515}, "O1": {"Vzz_1e21_V_per_m2": -1.84, "asymmetry": 0.5, "isotope": "17O", "quadrupole_coupling_size_MHz": 1.14, "highest_NQR_line_MHz": 0.327}, "O2": {"Vzz_1e21_V_per_m2": -1.41, "asymmetry": 0.9, "isotope": "17O", "quadrupole_coupling_size_MHz": 0.871, "highest_NQR_line_MHz": 0.234}, "O3": {"Vzz_1e21_V_per_m2": 1.79, "asymmetry": 0.41, "isotope": "17O", "quadrupole_coupling_size_MHz": 1.11, "highest_NQR_line_MHz": 0.322}, "O4": {"Vzz_1e21_V_per_m2": -2.22, "asymmetry": 0.76, "isotope": "17O", "quadrupole_coupling_size_MHz": 1.37, "highest_NQR_line_MHz": 0.378}, "O5": {"Vzz_1e21_V_per_m2": -3.98, "asymmetry": 0.95, "isotope": "17O", "quadrupole_coupling_size_MHz": 2.46, "highest_NQR_line_MHz": 0.656}, "O6": {"Vzz_1e21_V_per_m2": 2.85, "asymmetry": 0.97, "isotope": "17O", "quadrupole_coupling_size_MHz": 1.77, "highest_NQR_line_MHz": 0.469}, "O7": {"Vzz_1e21_V_per_m2": 2.99, "asymmetry": 0.89, "isotope": "17O", "quadrupole_coupling_size_MHz": 1.85, "highest_NQR_line_MHz": 0.499}, "O8": {"Vzz_1e21_V_per_m2": 0.182, "asymmetry": 0.07, "isotope": "17O", "quadrupole_coupling_size_MHz": 0.113, "highest_NQR_line_MHz": 0.034}, "O9": {"Vzz_1e21_V_per_m2": -3.65, "asymmetry": 0.32, "isotope": "17O", "quadrupole_coupling_size_MHz": 2.26, "highest_NQR_line_MHz": 0.664}, "O10": {"Vzz_1e21_V_per_m2": -4.16, "asymmetry": 0.75, "isotope": "17O", "quadrupole_coupling_size_MHz": 2.58, "highest_NQR_line_MHz": 0.71}, "O11": {"Vzz_1e21_V_per_m2": -4.15, "asymmetry": 0.92, "isotope": "17O", "quadrupole_coupling_size_MHz": 2.57, "highest_NQR_line_MHz": 0.689}, "O12": {"Vzz_1e21_V_per_m2": -2.1, "asymmetry": 0.76, "isotope": "17O", "quadrupole_coupling_size_MHz": 1.3, "highest_NQR_line_MHz": 0.358}, "O13": {"Vzz_1e21_V_per_m2": 2.14, "asymmetry": 0.5, "isotope": "17O", "quadrupole_coupling_size_MHz": 1.33, "highest_NQR_line_MHz": 0.381}, "O14": {"Vzz_1e21_V_per_m2": 1.68, "asymmetry": 0.27, "isotope": "17O", "quadrupole_coupling_size_MHz": 1.04, "highest_NQR_line_MHz": 0.308}, "O15": {"Vzz_1e21_V_per_m2": -1.53, "asymmetry": 0.61, "isotope": "17O", "quadrupole_coupling_size_MHz": 0.947, "highest_NQR_line_MHz": 0.267}, "O16": {"Vzz_1e21_V_per_m2": 1.21, "asymmetry": 0.33, "isotope": "17O", "quadrupole_coupling_size_MHz": 0.75, "highest_NQR_line_MHz": 0.22}, "O17": {"Vzz_1e21_V_per_m2": 2.24, "asymmetry": 0.07, "isotope": "17O", "quadrupole_coupling_size_MHz": 1.39, "highest_NQR_line_MHz": 0.416}, "O18": {"Vzz_1e21_V_per_m2": 1.26, "asymmetry": 0.67, "isotope": "17O", "quadrupole_coupling_size_MHz": 0.778, "highest_NQR_line_MHz": 0.217}, "N1": {"Vzz_1e21_V_per_m2": -0.84, "asymmetry": 0.07, "Vzz_axis": "at 72° to its shortest bond (to Ta)", "isotope": "14N", "quadrupole_coupling_size_MHz": 0.417, "highest_NQR_line_MHz": 0.32}, "N2": {"Vzz_1e21_V_per_m2": -0.71, "asymmetry": 0.26, "Vzz_axis": "at 71° to its shortest bond (to Ta)", "isotope": "14N", "quadrupole_coupling_size_MHz": 0.35, "highest_NQR_line_MHz": 0.285}, "N3": {"Vzz_1e21_V_per_m2": 1.94, "asymmetry": 0.34, "Vzz_axis": "along b", "isotope": "14N", "quadrupole_coupling_size_MHz": 0.959, "highest_NQR_line_MHz": 0.8}}}, "structure": {"cell": {"a": 20.724, "b": 3.855, "c": 11.924, "beta": 120}, "sites": [["Ta", "2a", 0, 0, 0], ["Ta", "2a", 0.0238, 0, 0.7457], ["Ta", "2a", 0.1027, 0, 0.3717], ["Ta", "2a", 0.2098, 0, 0.7411], ["Ta", "2a", 0.6284, 0, 0.0036], ["Ta", "2a", 0.7354, 0, 0.3705], ["Ta", "2a", 0.8113, 0, 0.0002], ["Ta", "2a", 0.8391, 0, 0.7391], ["Ta", "2a", 0.9199, 0, 0.373], ["O", "2a", 0.0184, 0, 0.3846], ["O", "2a", 0.0474, 0, 0.1844], ["O", "2a", 0.1269, 0, 0.7587], ["O", "2a", 0.1661, 0, 0.5629], ["O", "2a", 0.2104, 0, 0.37], ["O", "2a", 0.2946, 0, 0.9596], ["O", "2a", 0.3216, 0, 0.7477], ["O", "2a", 0.4187, 0, 0.3721], ["O", "2a", 0.5175, 0, 0.0019], ["O", "2a", 0.5477, 0, 0.7915], ["O", "2a", 0.6287, 0, 0.3742], ["O", "2a", 0.6715, 0, 0.1816], ["O", "2a", 0.7153, 0, 0.9959], ["O", "2a", 0.7904, 0, 0.559], ["O", "2a", 0.8199, 0, 0.3586], ["O", "2a", 0.8718, 0, 0.1776], ["O", "2a", 0.8957, 0, 0.9591], ["O", "2a", 0.9689, 0, 0.5671], ["N", "2a", 0.0923, 0, 0.969], ["N", "2a", 0.7481, 0, 0.7832], ["N", "2a", 0.9438, 0, 0.7915]], "relaxed_in": "r²SCAN", "starting_structure": "a calculated one from the Materials Project"}, "ground_state": {"method": "r²SCAN", "program": "dft", "energy_above_hull_meV_per_atom": 9, "magnetic_order": "none"}, "notes_on_the_results": {"notes": ["By Löwdin's projections, N1's p orbital along the axis of Vzz holds 1.48 electrons, and the two across it 1.43 each on average; N2's p orbital along the axis of Vzz holds 1.49 electrons, and the two across it 1.44 each on average; N3's p orbital along the axis of Vzz holds 1.39 electrons, and the two across it 1.44 each on average. These counts move charge from anions to cations, so they compare only between sites with like neighbours, and to about 0.03 electron. In our tests an imbalance of under 0.2 electron followed the gradient poorly.", "Where the asymmetry is near 1, Vzz's sign and axis say little."]}, "run_times": {"this_property": ["r²SCAN single point with electric field gradients (30 atoms, 96 k-points): 21 s on 16 vCPUs (AMD EPYC).", "r²SCAN single point (30 atoms, 96 k-points): 18 s on 16 vCPUs (AMD EPYC).", "Together these used 10 vCPU-minutes."]}}